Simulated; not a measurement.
{"formula": "Ca5Au4", "space_group": "P2_1/c", "property": "optical response and colour of a metal", "method": {"name": "r²SCAN", "program": "dft", "known_error": "In our tests on 21 metals, its reflectance near 633 nm missed the measured one by 4 percentage points in the median, but by 19 to 28 in copper, TiN and AuAl₂, and in an earlier test by 38 in VN."}, "notes": ["The spectrum is that of independent particles, without local fields or spin–orbit coupling. The free electrons' damping isn't calculated, but taken as 0.1 eV. The transitions between bands are smeared by 0.1 eV, and their lifetimes, which would smooth peaks and dips, are left out.", "A reflectance is a flat surface's at normal incidence, and the colour is that of its mirror reflection in daylight. They and ε are means over polarisations. The film is free-standing and has that mean ε, and the sunlight is AM1.5G. The sphere is far smaller than the wavelength, and a value for a range is a mean over photon energy.", "r²SCAN puts the filled d bands of Au too high, so any transitions from them begin too low, in a true metal by some tenths of an eV.", "The lowest plasmon is taken as the first energy at which ε₁ rises through zero with an ε₂ under 2, or under 5 if that zero is sharp. The strongest peak of energy loss can lie far higher. Over 8 eV ε₁ often grazes zero, so the plasmon can be many eV wide, and another zero could have counted. Its energy hasn't been tested against measurement."], "values": {"unscreened_plasma_energy_of_free_electrons_eV": 2.88, "least_unscreened_plasma_energy_over_polarisations_eV": 2.6, "polarisation_of_plasmon_and_onset": "in the direction in which the crystal conducts best", "lowest_plasmon_eV": 8.95, "interband_onset_eV": null, "reflectance_percent": {"450 nm": 62, "550 nm": 73, "633 nm": 71, "650 nm": 71}, "permittivity_at_633_nm": {"ε1": -12, "ε2": 10}, "interband_ε2": {"0.5 eV": 77, "0.75 eV": 50, "1 eV": 37, "1.25 eV": 25, "1.5 eV": 18, "2 eV": 9.6, "3 eV": 2.5, "5 eV": 4.9}, "plasmonic_quality_−ε1/ε2_at_633_nm": 1.1, "colour_CIELAB": {"L*": 88, "a*": -5, "b*": 10, "C*": 11}, "sunlight_absorbed_by_an_opaque_piece_percent": 32, "daylight_through_a_10_nm_film_percent": 46, "width_of_hyperbolic_range_eV": 0.0, "absorption_of_a_small_sphere_in_water_um2_per_um3": {"400 to 700 nm": 49, "700 to 1350 nm": 5.3}, "mean_interband_ε2_from_800_to_2500_nm": 38}, "structure": {"cell": {"a": 8.04, "b": 8.04, "c": 7.722, "beta": 109.2}, "sites": [["Ca", "2a", 0, 0, 0], ["Ca", "4e", 0.2564, 0.1712, 0.7523], ["Ca", "4e", 0.3074, 0.6784, 0.9302], ["Au", "4e", 0.0131, 0.631, 0.1288], ["Au", "4e", 0.4183, 0.0321, 0.1425]], "relaxed_in": "r²SCAN", "starting_structure": "a measured one from the Crystallography Open Database"}, "ground_state": {"method": "r²SCAN", "program": "dft", "energy_above_hull_meV_per_atom": 0, "magnetic_order": "none"}, "notes_on_the_results": {"notes": ["The DFT code found the electrons' ground state again for the spectrum, with its own PAW datasets, at the structure that an earlier build had relaxed. The spectrum's ε₁ includes, at each photon energy, the part from the empty bands above those that are summed, and from the atoms' cores where their datasets allow that.", "The free electrons' plasma energy is 2.88 eV (3.1 along b, 2.9 at 25° from a and 2.6 at 44° from c). The plasmon is given for light polarised in the direction in which the crystal conducts best. That polarisation's ε₁ first rises through zero at 3.20 eV, but with an ε₂ of 3.3 that is too damped to count as a plasmon. With such a loss a zero counts only if its width is under a fifth of its energy, and this one's width is 2.95 eV. The lowest zero that is sharp, or has little loss, is the plasmon at 8.95 eV.", "Up to 8 eV, the mean ε₂ of the transitions between bands has local peaks of 4.2 at 3.6 eV and 5.4 at 5.7 eV. For light polarised in the direction in which the crystal conducts best, the ε₂ of the transitions between bands is already over 1 at 0.3 eV, the lowest energy that is looked at, so no onset is given. A clear window, in which it stays under 1 just above the plasmon, is looked for only where the plasmon lies under 5 eV.", "At 633 nm, depending on the polarisation, the reflectance runs from 69 to 72%, a contrast of 3 points.", "Between 0.5 and 5 eV, a small sphere of it in water absorbs with its most prominent peak at 2.77 eV, where its cross-section for each volume is 126 μm² per μm³ and ε is −3.5 + 2.2i for the polarisation that absorbs most. The sphere's plasmon needs ε₁ near −3.5 and a small ε₂.", "From 3.05 eV to 4.21 eV, ε₁ is negative for one polarisation and positive for another. But to count as hyperbolic it has to be larger in size than ε₂ in both, and no such range is 0.05 eV wide. Within that stretch it comes nearest at 4.00 eV, where ε is −1.1 + 3.6i at 9° from c and 1.1 + 2.9i nearly perpendicular to the bc plane.", "ε₁ only grazes zero at the plasmon of 8.95 eV, so a small change in ε₁ would remove that crossing. At energies just above the plasmon it stays under 0.01, and it turns negative again at 8.97 eV. Its widest positive stretch after that is from 10.58 eV to the spectrum's end, at 22.77 eV."]}, "run_times": {"this_property": ["r²SCAN single point with independent-particle optics (18 atoms, 150 k-points, 180 empty bands, k·p interpolation between 75 of the k-points): 1.9 min on 16 vCPUs (Intel Xeon)."]}}